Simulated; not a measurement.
{"formula": "Co2Te5", "space_group": "C2/c", "property": "band gap", "method": {"name": "HSE06, without phonons or spin–orbit coupling", "program": "dft", "known_error": "In our tests HSE06 left no gap in two magnets that are measured to have one of about 1 eV or more."}, "notes": ["The calculation keeps the crystal's symmetry, so it could miss a gap that needs orbitals or charges to order, or atoms to pair.", "The remaining notes are on the crystal's structure and ground state.", "r²SCAN can give a metal moments that are too large, or that the real one lacks, and can choose the wrong order."], "values": {"band_gap_eV": 0.0, "sizes_of_the_largest_moments_within_atomic_spheres_μB": {"Co": 1.17, "Te": 0.16}}, "structure": {"cell": {"a": 16.125, "b": 6.357, "c": 6.425, "beta": 97.85}, "sites": [["Co", "8f", 0.152, 0.2512, 0.2898], ["Te", "4e", 0, 0.421, 0.25], ["Te", "8f", 0.1052, 0.1033, 0.9194], ["Te", "8f", 0.1956, 0.3807, 0.6659]], "relaxed_in": "r²SCAN", "starting_structure": "a calculated one from the Alexandria database"}, "ground_state": {"method": "r²SCAN", "program": "dft", "energy_above_hull_meV_per_atom": 53, "band_gap_eV": 0.0, "band_gap_with_spin_orbit_eV": 0.0, "magnetic_order": "ferromagnetic"}, "notes_on_the_results": {"notes": ["Neither spin has a gap at the Fermi level in HSE06."]}, "run_times": {"this_property": ["HSE06 single point with band energies (14 atoms, 50 k-points, bands at 11 k-points, spin-polarised): 1.8 min on 16 vCPUs (AMD EPYC).", "HSE06 single point with band energies (14 atoms, 50 k-points, bands at 11 k-points, spin-polarised): 78 s on 32 vCPUs (AMD EPYC).", "PBEsol+U single point, 2 runs (14 atoms, 9 k-points, spin-polarised): 9 s each on 4 vCPUs (AMD EPYC).", "PBEsol+U search for the lowest filling of the orbitals (14 atoms, 9 k-points, spin-polarised, light settings): 21 s on 4 vCPUs (AMD EPYC).", "Together these used 73 vCPU-minutes."]}}